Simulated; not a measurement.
{"material": "amorphous Sr₀.₈In₀.₂O₀.₆₇N₀.₂₉ on 4H-SiC", "family": "amorphous insulators on GaN and silicon carbide", "design": {"channel": "4H-SiC", "host": "Sr", "guest": "In", "share": 0.2, "nitrogen": 0.3}, "what": "one periodic stack of amorphous Sr₀.₈In₀.₂O₀.₆₇N₀.₂₉ and 4H-SiC(0001), with two interfaces", "formula": "In10Sr41C120H24N18O41Si120", "method": "Quenched from the melt with the learned potential PET-MAD, and partly relaxed in r²SCAN with the channel's inner planes held. The barriers use this stack's line-up, HSE06 edges for the channel, and dielectric-dependent PBE0 edges for the vibrating glass. The channel is two mirrored halves, whose backs are capped with hydrogen and face each other across a gap.", "check_against_measurements": {"summary": "Barriers for holes were compared with 18 photoemission values from three groups, mostly of simple oxides on GaN. A change of insulator within one group's values was 0.63 eV off, against 1.03 eV for predicting no change, but among the metal oxides alone it was hardly better than predicting no change. Barriers for electrons failed the same check (1.6 eV off, no better than no change), and oxynitrides, the interface's own dipole and the other properties are unchecked.", "properties": {"barrier for holes": {"bar": "missed, with an error in a change of 0.63 eV, where 0.5 was allowed and predicting no change gives 1.03", "least_change_taken_as_resolved": "0.65 eV"}}, "failed": {"barrier for electrons": "an error in a change of 1.63 eV, against a bar of 0.50 and 1.60 for predicting no change"}}, "known_limit": "Against 12 measured cases on GaN and SiC, ten of this method's conduction edges were within about 0.8 eV, as often high as low. MgO's was about 3 eV too low, and that of an oxide of Al and Ti 1.5 eV too high. So a change in the barrier for electrons between insulators was no better than predicting none.", "caveats": ["By our own rule, a cell is partly crystallised if its cations' strongest Bragg peak is over half a perfect crystal's. Glassy ones have 0.15 to 0.4 of it, and some lie between.", "The hybrid's gaps of these glasses can miss those of real films by about 2 eV either way. Silica's is 9.9 eV against a measured 8.9 (Afanas'ev and Stesmans, 2000), and MgO's barriers on GaN are 2.3 eV for holes and 0.1 for electrons, against a measured 1.2 and 2.8 (Supardan and colleagues, 2019)."], "quench_ps": 14.1, "partly_crystallised": false, "strongest_bragg_peak_of_the_cations": 0.157, "barriers_ev": {"electrons": null, "holes": null}, "r2scan_gap_at_one_k_point_ev": 0.107, "largest_force_left_ev_angstrom": 0.306, "structure_from_learned_potential": {"lattice_angstrom": [[9.228, 5.328, 0.0], [-9.228, 5.328, 0.0], [0.0, 0.0, 51.752]], "sites_fractional": [["Si", 0.9985, 0.5087, 0.5302], ["Si", 0.1698, 0.8376, 0.5311], ["Si", 0.9872, 0.9922, 0.5321], ["Si", 0.1723, 0.3344, 0.5329], ["Si", 0.3339, 0.6699, 0.5323], ["Si", 0.3479, 0.1757, 0.5315], ["Si", 0.5247, 0.5024, 0.5272], ["Si", 0.6574, 0.8227, 0.5294], ["Si", 0.5059, 0.006, 0.5306], ["Si", 0.6657, 0.3575, 0.5267], ["Si", 0.8115, 0.645, 0.5271], ["Si", 0.837, 0.1804, 0.5331], ["C", 0.1695, 0.6705, 0.5183], ["C", 0.3362, 0.0024, 0.5183], ["C", 0.1647, 0.1623, 0.5203], ["C", 0.3431, 0.503, 0.5208], ["C", 0.4976, 0.8349, 0.5179], ["C", 0.4967, 0.3328, 0.5135], ["C", 0.6684, 0.6724, 0.5137], ["C", 0.8265, 0.0026, 0.5196], ["C", 0.6696, 0.1793, 0.5196], ["C", 0.8387, 0.5011, 0.514], ["C", 0.9927, 0.8259, 0.5201], ["C", 0.0065, 0.3402, 0.5195], ["Si", 0.1676, 0.6677, 0.4816], ["Si", 0.3339, 0.0003, 0.4817], ["Si", 0.166, 0.1658, 0.4825], ["Si", 0.3351, 0.5004, 0.4821], ["Si", 0.4988, 0.8332, 0.4814], ["Si", 0.4988, 0.3325, 0.479], ["Si", 0.6669, 0.6678, 0.479], ["Si", 0.8323, 0.0012, 0.4821], ["Si", 0.6673, 0.1692, 0.4817], ["Si", 0.8346, 0.5, 0.4792], ["Si", 0.9986, 0.8318, 0.4818], ["Si", 0.0011, 0.3341, 0.4821], ["C", 0.1667, 0.5, 0.4688], ["C", 0.3333, 0.8333, 0.4688], ["C", 0.1667, 1.0, 0.4688], ["C", 0.3333, 0.3333, 0.4688], ["C", 0.5, 0.6667, 0.4688], ["C", 0.5, 0.1667, 0.4688], ["C", 0.6667, 0.5, 0.4688], ["C", 0.8333, 0.8333, 0.4688], ["C", 0.6667, 1.0, 0.4688], ["C", 0.8333, 0.3333, 0.4688], ["C", 0.0, 0.6667, 0.4688], ["C", 0.0, 0.1667, 0.4688], ["Si", 0.1667, 0.5, 0.4322], ["Si", 0.3333, 0.8333, 0.4322], ["Si", 0.1667, 1.0, 0.4322], ["Si", 0.3333, 0.3333, 0.4322], ["Si", 0.5, 0.6667, 0.4322], ["Si", 0.5, 0.1667, 0.4322], ["Si", 0.6667, 0.5, 0.4322], ["Si", 0.8333, 0.8333, 0.4322], ["Si", 0.6667, 1.0, 0.4322], ["Si", 0.8333, 0.3333, 0.4322], ["Si", 0.0, 0.6667, 0.4322], ["Si", 0.0, 0.1667, 0.4322], ["C", 0.1667, 0.6667, 0.42], ["C", 0.3333, 0.0, 0.42], ["C", 0.1667, 0.1667, 0.42], ["C", 0.3333, 0.5, 0.42], ["C", 0.5, 0.8333, 0.42], ["C", 0.5, 0.3333, 0.42], ["C", 0.6667, 0.6667, 0.42], ["C", 0.8333, 0.0, 0.42], ["C", 0.6667, 0.1667, 0.42], ["C", 0.8333, 0.5, 0.42], ["C", 0.0, 0.8333, 0.42], ["C", 0.0, 0.3333, 0.42], ["Si", 0.1667, 0.6667, 0.3836], ["Si", 0.3333, 0.0, 0.3836], ["Si", 0.1667, 0.1667, 0.3836], ["Si", 0.3333, 0.5, 0.3836], ["Si", 0.5, 0.8333, 0.3836], ["Si", 0.5, 0.3333, 0.3836], ["Si", 0.6667, 0.6667, 0.3836], ["Si", 0.8333, 0.0, 0.3836], ["Si", 0.6667, 0.1667, 0.3836], ["Si", 0.8333, 0.5, 0.3836], ["Si", 0.0, 0.8333, 0.3836], ["Si", 0.0, 0.3333, 0.3836], ["C", 1.0, 0.5, 0.3715], ["C", 0.1667, 0.8333, 0.3715], ["C", 0.0, 0.0, 0.3715], ["C", 0.1667, 0.3333, 0.3715], ["C", 0.3333, 0.6667, 0.3715], ["C", 0.3333, 0.1667, 0.3715], ["C", 0.5, 0.5, 0.3715], ["C", 0.6667, 0.8333, 0.3715], ["C", 0.5, 1.0, 0.3715], ["C", 0.6667, 0.3333, 0.3715], ["C", 0.8333, 0.6667, 0.3715], ["C", 0.8333, 0.1667, 0.3715], ["Si", 1.0, 0.5, 0.3349], ["Si", 0.1667, 0.8333, 0.3349], ["Si", 0.0, 0.0, 0.3349], ["Si", 0.1667, 0.3333, 0.3349], ["Si", 0.3333, 0.6667, 0.3349], ["Si", 0.3333, 0.1667, 0.3349], ["Si", 0.5, 0.5, 0.3349], ["Si", 0.6667, 0.8333, 0.3349], ["Si", 0.5, 1.0, 0.3349], ["Si", 0.6667, 0.3333, 0.3349], ["Si", 0.8333, 0.6667, 0.3349], ["Si", 0.8333, 0.1667, 0.3349], ["C", 0.1667, 0.6667, 0.3227], ["C", 0.3333, 0.0, 0.3227], ["C", 0.1667, 0.1667, 0.3227], ["C", 0.3333, 0.5, 0.3227], ["C", 0.5, 0.8333, 0.3227], ["C", 0.5, 0.3333, 0.3227], ["C", 0.6667, 0.6667, 0.3227], ["C", 0.8333, 0.0, 0.3227], ["C", 0.6667, 0.1667, 0.3227], ["C", 0.8333, 0.5, 0.3227], ["C", 0.0, 0.8333, 0.3227], ["C", 0.0, 0.3333, 0.3227], ["H", 0.1667, 0.6667, 0.3021], ["H", 0.3333, 0.0, 0.3021], ["H", 0.1667, 0.1667, 0.3021], ["H", 0.3333, 0.5, 0.3021], ["H", 0.5, 0.8333, 0.3021], ["H", 0.5, 0.3333, 0.3021], ["H", 0.6667, 0.6667, 0.3021], ["H", 0.8333, 0.0, 0.3021], ["H", 0.6667, 0.1667, 0.3021], ["H", 0.8333, 0.5, 0.3021], ["H", 0.0, 0.8333, 0.3021], ["H", 0.0, 0.3333, 0.3021], ["Si", 0.9975, 0.5047, 0.9972], ["Si", 0.1604, 0.8339, 0.999], ["Si", 0.9807, 0.9811, 0.0015], ["Si", 0.1657, 0.3384, 0.9959], ["Si", 0.3478, 0.6961, 0.9987], ["Si", 0.3342, 0.1639, 0.9987], ["Si", 0.5011, 0.5111, 0.9986], ["Si", 0.6911, 0.8333, 0.0049], ["Si", 0.4854, 0.9731, 0.9987], ["Si", 0.6617, 0.3371, 0.9976], ["Si", 0.8317, 0.6864, 0.0036], ["Si", 0.8288, 0.1618, 0.998], ["C", 0.1668, 0.6698, 0.0106], ["C", 0.331, 0.9953, 0.0116], ["C", 0.1604, 0.163, 0.0086], ["C", 0.3316, 0.5083, 0.0094], ["C", 0.5177, 0.8349, 0.0144], ["C", 0.4965, 0.3374, 0.011], ["C", 0.661, 0.6597, 0.016], ["C", 0.8373, 0.0099, 0.015], ["C", 0.6593, 0.1627, 0.0088], ["C", 0.8319, 0.5074, 0.0102], ["C", 0.0043, 0.8352, 0.0153], ["C", 0.9962, 0.3349, 0.0096], ["Si", 0.1665, 0.6666, 0.0478], ["Si", 0.3332, 0.9993, 0.0482], ["Si", 0.1651, 0.1661, 0.0473], ["Si", 0.3325, 0.5018, 0.0473], ["Si", 0.503, 0.8335, 0.0497], ["Si", 0.4996, 0.3343, 0.0478], ["Si", 0.6648, 0.6645, 0.0508], ["Si", 0.8342, 0.0027, 0.0502], ["Si", 0.6645, 0.1653, 0.0472], ["Si", 0.8332, 0.5013, 0.0479], ["Si", 0.0017, 0.8339, 0.0502], ["Si", 0.9996, 0.3338, 0.0472], ["C", 0.1667, 0.5, 0.0607], ["C", 0.3333, 0.8333, 0.0607], ["C", 0.1667, 1.0, 0.0607], ["C", 0.3333, 0.3333, 0.0607], ["C", 0.5, 0.6667, 0.0607], ["C", 0.5, 0.1667, 0.0607], ["C", 0.6667, 0.5, 0.0607], ["C", 0.8333, 0.8333, 0.0607], ["C", 0.6667, 1.0, 0.0607], ["C", 0.8333, 0.3333, 0.0607], ["C", 0.0, 0.6667, 0.0607], ["C", 0.0, 0.1667, 0.0607], ["Si", 0.1667, 0.5, 0.0973], ["Si", 0.3333, 0.8333, 0.0973], ["Si", 0.1667, 1.0, 0.0973], ["Si", 0.3333, 0.3333, 0.0973], ["Si", 0.5, 0.6667, 0.0973], ["Si", 0.5, 0.1667, 0.0973], ["Si", 0.6667, 0.5, 0.0973], ["Si", 0.8333, 0.8333, 0.0973], ["Si", 0.6667, 1.0, 0.0973], ["Si", 0.8333, 0.3333, 0.0973], ["Si", 0.0, 0.6667, 0.0973], ["Si", 0.0, 0.1667, 0.0973], ["C", 0.1667, 0.6667, 0.1095], ["C", 0.3333, 0.0, 0.1095], ["C", 0.1667, 0.1667, 0.1095], ["C", 0.3333, 0.5, 0.1095], ["C", 0.5, 0.8333, 0.1095], ["C", 0.5, 0.3333, 0.1095], ["C", 0.6667, 0.6667, 0.1095], ["C", 0.8333, 0.0, 0.1095], ["C", 0.6667, 0.1667, 0.1095], ["C", 0.8333, 0.5, 0.1095], ["C", 0.0, 0.8333, 0.1095], ["C", 0.0, 0.3333, 0.1095], ["Si", 0.1667, 0.6667, 0.146], ["Si", 0.3333, 0.0, 0.146], ["Si", 0.1667, 0.1667, 0.146], ["Si", 0.3333, 0.5, 0.146], ["Si", 0.5, 0.8333, 0.146], ["Si", 0.5, 0.3333, 0.146], ["Si", 0.6667, 0.6667, 0.146], ["Si", 0.8333, 0.0, 0.146], ["Si", 0.6667, 0.1667, 0.146], ["Si", 0.8333, 0.5, 0.146], ["Si", 0.0, 0.8333, 0.146], ["Si", 0.0, 0.3333, 0.146], ["C", 1.0, 0.5, 0.158], ["C", 0.1667, 0.8333, 0.158], ["C", 0.0, 0.0, 0.158], ["C", 0.1667, 0.3333, 0.158], ["C", 0.3333, 0.6667, 0.158], ["C", 0.3333, 0.1667, 0.158], ["C", 0.5, 0.5, 0.158], ["C", 0.6667, 0.8333, 0.158], ["C", 0.5, 1.0, 0.158], ["C", 0.6667, 0.3333, 0.158], ["C", 0.8333, 0.6667, 0.158], ["C", 0.8333, 0.1667, 0.158], ["Si", 1.0, 0.5, 0.1946], ["Si", 0.1667, 0.8333, 0.1946], ["Si", 0.0, 0.0, 0.1946], ["Si", 0.1667, 0.3333, 0.1946], ["Si", 0.3333, 0.6667, 0.1946], ["Si", 0.3333, 0.1667, 0.1946], ["Si", 0.5, 0.5, 0.1946], ["Si", 0.6667, 0.8333, 0.1946], ["Si", 0.5, 1.0, 0.1946], ["Si", 0.6667, 0.3333, 0.1946], ["Si", 0.8333, 0.6667, 0.1946], ["Si", 0.8333, 0.1667, 0.1946], ["C", 0.1667, 0.6667, 0.2068], ["C", 0.3333, 0.0, 0.2068], ["C", 0.1667, 0.1667, 0.2068], ["C", 0.3333, 0.5, 0.2068], ["C", 0.5, 0.8333, 0.2068], ["C", 0.5, 0.3333, 0.2068], ["C", 0.6667, 0.6667, 0.2068], ["C", 0.8333, 0.0, 0.2068], ["C", 0.6667, 0.1667, 0.2068], ["C", 0.8333, 0.5, 0.2068], ["C", 0.0, 0.8333, 0.2068], ["C", 0.0, 0.3333, 0.2068], ["H", 0.1667, 0.6667, 0.2275], ["H", 0.3333, 0.0, 0.2275], ["H", 0.1667, 0.1667, 0.2275], ["H", 0.3333, 0.5, 0.2275], ["H", 0.5, 0.8333, 0.2275], ["H", 0.5, 0.3333, 0.2275], ["H", 0.6667, 0.6667, 0.2275], ["H", 0.8333, 0.0, 0.2275], ["H", 0.6667, 0.1667, 0.2275], ["H", 0.8333, 0.5, 0.2275], ["H", 0.0, 0.8333, 0.2275], ["H", 0.0, 0.3333, 0.2275], ["O", 0.6674, 0.3524, 0.9664], ["Sr", 0.0791, 0.5546, 0.8673], ["Sr", 0.2113, 0.2844, 0.8308], ["In", 0.9455, 0.1025, 0.7055], ["Sr", 0.3269, 0.1622, 0.7066], ["Sr", 0.0882, 0.4603, 0.5912], ["O", 0.125, 0.9619, 0.6194], ["N", 0.6626, 0.5543, 0.7979], ["In", 0.7346, 0.9003, 0.8871], ["In", 0.8471, 0.5715, 0.8195], ["Sr", 0.7382, 0.9631, 0.5855], ["O", 0.01, 0.2174, 0.671], ["O", 0.274, 0.5433, 0.7549], ["O", 0.6508, 0.3567, 0.9042], ["N", 0.7646, 0.7201, 0.7349], ["Sr", 0.1799, 0.1224, 0.5841], ["Sr", 0.3815, 0.216, 0.8772], ["O", 0.9731, 0.5301, 0.5605], ["N", 0.9562, 0.7283, 0.8489], ["Sr", 0.5301, 0.617, 0.7606], ["Sr", 0.7105, 0.5569, 0.8759], ["N", 0.829, 0.8311, 0.9796], ["N", 0.7077, 0.9922, 0.707], ["In", 0.54, 0.3225, 0.7821], ["In", 0.4377, 0.89, 0.8797], ["In", 0.3521, 0.863, 0.5851], ["O", 0.8389, 0.1972, 0.5646], ["N", 0.4043, 0.831, 0.9718], ["O", 0.5482, 0.2182, 0.6817], ["O", 0.2938, 0.8931, 0.7286], ["N", 0.4507, 0.3298, 0.7454], ["N", 0.631, 0.875, 0.8517], ["Sr", 0.5296, 0.9784, 0.7519], ["Sr", 0.8563, 0.9743, 0.7632], ["Sr", 0.5774, 0.007, 0.8136], ["O", 0.1817, 0.34, 0.5647], ["Sr", 0.2111, 0.2971, 0.762], ["N", 0.4257, 0.9211, 0.6227], ["Sr", 0.4473, 0.4921, 0.5854], ["In", 0.0559, 0.87, 0.8816], ["O", 0.3492, 0.9101, 0.7921], ["O", 0.835, 0.4018, 0.8453], ["O", 0.9941, 0.1566, 0.802], ["N", 0.8906, 0.4511, 0.7157], ["N", 0.2171, 0.7979, 0.8959], ["Sr", 0.6266, 0.2751, 0.5835], ["Sr", 0.8033, 0.2984, 0.9369], ["O", 0.3476, 0.1577, 0.9681], ["O", 0.8575, 0.7868, 0.6763], ["Sr", 0.172, 0.6105, 0.7203], ["O", 0.2716, 0.6713, 0.677], ["O", 0.2975, 0.5157, 0.6211], ["O", 0.3253, 0.1981, 0.8007], ["Sr", 0.3874, 0.1311, 0.6385], ["Sr", 0.4934, 0.6285, 0.8302], ["O", 0.1232, 0.8332, 0.9683], ["Sr", 0.4789, 0.3557, 0.9402], ["N", 0.952, 0.5499, 0.7822], ["O", 0.9893, 0.5104, 0.9655], ["N", 0.4016, 0.216, 0.5624], ["Sr", 0.491, 0.7389, 0.6382], ["Sr", 0.9513, 0.9708, 0.645], ["Sr", 0.9371, 0.7279, 0.5849], ["O", 0.2042, 0.5144, 0.8281], ["Sr", 0.642, 0.4611, 0.7094], ["O", 0.9843, 0.871, 0.7866], ["O", 0.4674, 0.4523, 0.8596], ["O", 0.5318, 0.3679, 0.6171], ["Sr", 0.1487, 0.7663, 0.6428], ["Sr", 0.0644, 0.1683, 0.929], ["Sr", 0.2222, 0.9992, 0.7655], ["O", 0.6301, 0.7678, 0.5593], ["O", 0.1289, 0.0625, 0.8569], ["O", 0.5267, 0.0058, 0.5622], ["Sr", 0.0261, 0.8246, 0.708], ["O", 0.9325, 0.5854, 0.6219], ["N", 0.6137, 0.983, 0.9084], ["O", 0.5299, 0.5567, 0.9682], ["O", 0.7292, 0.7971, 0.6208], ["O", 0.0211, 0.3814, 0.9086], ["O", 0.2679, 0.1591, 0.9169], ["O", 0.6086, 0.8522, 0.782], ["O", 0.1775, 0.8516, 0.5632], ["Sr", 0.4227, 0.9299, 0.6867], ["O", 0.2193, 0.9657, 0.6755], ["O", 0.1709, 0.3489, 0.9643], ["N", 0.8714, 0.8416, 0.9074], ["O", 0.4666, 0.0632, 0.8547], ["In", 0.8262, 0.3721, 0.7525], ["Sr", 0.1862, 0.559, 0.9384], ["Sr", 0.2543, 0.4463, 0.6643], ["Sr", 0.22, 0.6546, 0.7894], ["In", 0.8483, 0.6678, 0.7678], ["Sr", 0.6387, 0.872, 0.9485], ["O", 0.5352, 0.5835, 0.6806], ["Sr", 0.791, 0.2598, 0.6807], ["Sr", 0.7089, 0.2126, 0.8755], ["O", 0.3194, 0.6698, 0.5643], ["Sr", 0.7145, 0.5768, 0.6411], ["Sr", 0.923, 0.3296, 0.8081], ["O", 0.9603, 0.9686, 0.5635], ["O", 0.819, 0.125, 0.9669], ["N", 0.0827, 0.0825, 0.7308], ["In", 0.6895, 0.7793, 0.6997], ["Sr", 0.2362, 0.9609, 0.8272], ["N", 0.6717, 0.5054, 0.551], ["Sr", 0.9048, 0.706, 0.9449], ["Sr", 0.3172, 0.9739, 0.9379], ["N", 0.6809, 0.2147, 0.7793], ["Sr", 0.8961, 0.924, 0.8264]]}, "structure_after_r2scan": {"lattice_angstrom": [[9.228, 5.328, 0.0], [-9.228, 5.328, 0.0], [0.0, 0.0, 51.752]], "sites_fractional": [["Si", 0.9971, 0.5058, 0.5297], ["Si", 0.1697, 0.8364, 0.5307], ["Si", 0.9882, 0.9907, 0.5319], ["Si", 0.1707, 0.3312, 0.5327], ["Si", 0.3323, 0.6669, 0.5317], ["Si", 0.3475, 0.1749, 0.5311], ["Si", 0.5228, 0.5009, 0.5265], ["Si", 0.6575, 0.8212, 0.5294], ["Si", 0.5049, 0.0033, 0.5303], ["Si", 0.6659, 0.3559, 0.526], ["Si", 0.8113, 0.6442, 0.5262], ["Si", 0.8359, 0.1766, 0.533], ["C", 0.1683, 0.6689, 0.5182], ["C", 0.3362, 0.0015, 0.5183], ["C", 0.1646, 0.1609, 0.5201], ["C", 0.3411, 0.5004, 0.5206], ["C", 0.4974, 0.8327, 0.5179], ["C", 0.4961, 0.3314, 0.5133], ["C", 0.6675, 0.6713, 0.5135], ["C", 0.827, 0.0004, 0.5197], ["C", 0.669, 0.1769, 0.5195], ["C", 0.8386, 0.4998, 0.5136], ["C", 0.9931, 0.8251, 0.5198], ["C", 0.0052, 0.3379, 0.5196], ["Si", 0.1674, 0.6674, 0.4815], ["Si", 0.3338, 0.0001, 0.4816], ["Si", 0.1659, 0.1652, 0.4824], ["Si", 0.3352, 0.5, 0.482], ["Si", 0.4988, 0.8329, 0.4814], ["Si", 0.4985, 0.3322, 0.4788], ["Si", 0.6668, 0.6678, 0.4788], ["Si", 0.8322, 0.0007, 0.4821], ["Si", 0.6673, 0.1692, 0.4817], ["Si", 0.8347, 0.4998, 0.4789], ["Si", 0.9983, 0.8311, 0.4817], ["Si", 0.001, 0.3337, 0.4821], ["C", 0.1667, 0.5, 0.4688], ["C", 0.3333, 0.8333, 0.4688], ["C", 0.1667, 1.0, 0.4688], ["C", 0.3333, 0.3333, 0.4688], ["C", 0.5, 0.6667, 0.4688], ["C", 0.5, 0.1667, 0.4688], ["C", 0.6667, 0.5, 0.4688], ["C", 0.8333, 0.8333, 0.4688], ["C", 0.6667, 1.0, 0.4688], ["C", 0.8333, 0.3333, 0.4688], ["C", 0.0, 0.6667, 0.4688], ["C", 0.0, 0.1667, 0.4688], ["Si", 0.1667, 0.5, 0.4322], ["Si", 0.3333, 0.8333, 0.4322], ["Si", 0.1667, 1.0, 0.4322], ["Si", 0.3333, 0.3333, 0.4322], ["Si", 0.5, 0.6667, 0.4322], ["Si", 0.5, 0.1667, 0.4322], ["Si", 0.6667, 0.5, 0.4322], ["Si", 0.8333, 0.8333, 0.4322], ["Si", 0.6667, 1.0, 0.4322], ["Si", 0.8333, 0.3333, 0.4322], ["Si", 0.0, 0.6667, 0.4322], ["Si", 0.0, 0.1667, 0.4322], ["C", 0.1667, 0.6667, 0.42], ["C", 0.3333, 0.0, 0.42], ["C", 0.1667, 0.1667, 0.42], ["C", 0.3333, 0.5, 0.42], ["C", 0.5, 0.8333, 0.42], ["C", 0.5, 0.3333, 0.42], ["C", 0.6667, 0.6667, 0.42], ["C", 0.8333, 0.0, 0.42], ["C", 0.6667, 0.1667, 0.42], ["C", 0.8333, 0.5, 0.42], ["C", 0.0, 0.8333, 0.42], ["C", 0.0, 0.3333, 0.42], ["Si", 0.1667, 0.6667, 0.3836], ["Si", 0.3333, 0.0, 0.3836], ["Si", 0.1667, 0.1667, 0.3836], ["Si", 0.3333, 0.5, 0.3836], ["Si", 0.5, 0.8333, 0.3836], ["Si", 0.5, 0.3333, 0.3836], ["Si", 0.6667, 0.6667, 0.3836], ["Si", 0.8333, 0.0, 0.3836], ["Si", 0.6667, 0.1667, 0.3836], ["Si", 0.8333, 0.5, 0.3836], ["Si", 0.0, 0.8333, 0.3836], ["Si", 0.0, 0.3333, 0.3836], ["C", 1.0, 0.5, 0.3715], ["C", 0.1667, 0.8333, 0.3715], ["C", 0.0, 0.0, 0.3715], ["C", 0.1667, 0.3333, 0.3715], ["C", 0.3333, 0.6667, 0.3715], ["C", 0.3333, 0.1667, 0.3715], ["C", 0.5, 0.5, 0.3715], ["C", 0.6667, 0.8333, 0.3715], ["C", 0.5, 1.0, 0.3715], ["C", 0.6667, 0.3333, 0.3715], ["C", 0.8333, 0.6667, 0.3715], ["C", 0.8333, 0.1667, 0.3715], ["Si", 1.0, 0.5, 0.3349], ["Si", 0.1667, 0.8333, 0.3349], ["Si", 0.0, 0.0, 0.3349], ["Si", 0.1667, 0.3333, 0.3349], ["Si", 0.3333, 0.6667, 0.3349], ["Si", 0.3333, 0.1667, 0.3349], ["Si", 0.5, 0.5, 0.3349], ["Si", 0.6667, 0.8333, 0.3349], ["Si", 0.5, 1.0, 0.3349], ["Si", 0.6667, 0.3333, 0.3349], ["Si", 0.8333, 0.6667, 0.3349], ["Si", 0.8333, 0.1667, 0.3349], ["C", 0.1667, 0.6667, 0.3227], ["C", 0.3333, 0.0, 0.3227], ["C", 0.1667, 0.1667, 0.3227], ["C", 0.3333, 0.5, 0.3227], ["C", 0.5, 0.8333, 0.3227], ["C", 0.5, 0.3333, 0.3227], ["C", 0.6667, 0.6667, 0.3227], ["C", 0.8333, 0.0, 0.3227], ["C", 0.6667, 0.1667, 0.3227], ["C", 0.8333, 0.5, 0.3227], ["C", 0.0, 0.8333, 0.3227], ["C", 0.0, 0.3333, 0.3227], ["H", 0.1667, 0.6667, 0.3021], ["H", 0.3333, 0.0, 0.3021], ["H", 0.1667, 0.1667, 0.3021], ["H", 0.3333, 0.5, 0.3021], ["H", 0.5, 0.8333, 0.3021], ["H", 0.5, 0.3333, 0.3021], ["H", 0.6667, 0.6667, 0.3021], ["H", 0.8333, 0.0, 0.3021], ["H", 0.6667, 0.1667, 0.3021], ["H", 0.8333, 0.5, 0.3021], ["H", 0.0, 0.8333, 0.3021], ["H", 0.0, 0.3333, 0.3021], ["Si", 0.9982, 0.501, 0.9973], ["Si", 0.1569, 0.8306, 0.9992], ["Si", 0.9787, 0.9783, 0.0021], ["Si", 0.1654, 0.3361, 0.9963], ["Si", 0.3464, 0.6944, 0.9989], ["Si", 0.3299, 0.1615, 0.9985], ["Si", 0.5013, 0.5093, 0.998], ["Si", 0.6889, 0.8328, 0.0057], ["Si", 0.4853, 0.9727, 0.999], ["Si", 0.6625, 0.3363, 0.9973], ["Si", 0.832, 0.6867, 0.0041], ["Si", 0.8284, 0.157, 0.9985], ["C", 0.1656, 0.6675, 0.0106], ["C", 0.3295, 0.9944, 0.0112], ["C", 0.1594, 0.162, 0.009], ["C", 0.3321, 0.5073, 0.0089], ["C", 0.5159, 0.8337, 0.0146], ["C", 0.4958, 0.335, 0.0103], ["C", 0.6592, 0.6579, 0.0157], ["C", 0.8361, 0.0073, 0.0156], ["C", 0.6595, 0.1616, 0.0085], ["C", 0.8325, 0.5063, 0.0098], ["C", 0.0042, 0.8341, 0.0158], ["C", 0.9961, 0.332, 0.0096], ["Si", 0.1663, 0.6661, 0.0478], ["Si", 0.3329, 0.9991, 0.0481], ["Si", 0.1642, 0.1652, 0.0475], ["Si", 0.3328, 0.5018, 0.0472], ["Si", 0.5033, 0.8333, 0.0499], ["Si", 0.4992, 0.3338, 0.0475], ["Si", 0.6642, 0.664, 0.0507], ["Si", 0.834, 0.0023, 0.0505], ["Si", 0.6642, 0.1649, 0.0472], ["Si", 0.8333, 0.5017, 0.0479], ["Si", 0.0019, 0.8337, 0.0505], ["Si", 0.9995, 0.3331, 0.0473], ["C", 0.1667, 0.5, 0.0607], ["C", 0.3333, 0.8333, 0.0607], ["C", 0.1667, 1.0, 0.0607], ["C", 0.3333, 0.3333, 0.0607], ["C", 0.5, 0.6667, 0.0607], ["C", 0.5, 0.1667, 0.0607], ["C", 0.6667, 0.5, 0.0607], ["C", 0.8333, 0.8333, 0.0607], ["C", 0.6667, 1.0, 0.0607], ["C", 0.8333, 0.3333, 0.0607], ["C", 0.0, 0.6667, 0.0607], ["C", 0.0, 0.1667, 0.0607], ["Si", 0.1667, 0.5, 0.0973], ["Si", 0.3333, 0.8333, 0.0973], ["Si", 0.1667, 1.0, 0.0973], ["Si", 0.3333, 0.3333, 0.0973], ["Si", 0.5, 0.6667, 0.0973], ["Si", 0.5, 0.1667, 0.0973], ["Si", 0.6667, 0.5, 0.0973], ["Si", 0.8333, 0.8333, 0.0973], ["Si", 0.6667, 1.0, 0.0973], ["Si", 0.8333, 0.3333, 0.0973], ["Si", 0.0, 0.6667, 0.0973], ["Si", 0.0, 0.1667, 0.0973], ["C", 0.1667, 0.6667, 0.1095], ["C", 0.3333, 0.0, 0.1095], ["C", 0.1667, 0.1667, 0.1095], ["C", 0.3333, 0.5, 0.1095], ["C", 0.5, 0.8333, 0.1095], ["C", 0.5, 0.3333, 0.1095], ["C", 0.6667, 0.6667, 0.1095], ["C", 0.8333, 0.0, 0.1095], ["C", 0.6667, 0.1667, 0.1095], ["C", 0.8333, 0.5, 0.1095], ["C", 0.0, 0.8333, 0.1095], ["C", 0.0, 0.3333, 0.1095], ["Si", 0.1667, 0.6667, 0.146], ["Si", 0.3333, 0.0, 0.146], ["Si", 0.1667, 0.1667, 0.146], ["Si", 0.3333, 0.5, 0.146], ["Si", 0.5, 0.8333, 0.146], ["Si", 0.5, 0.3333, 0.146], ["Si", 0.6667, 0.6667, 0.146], ["Si", 0.8333, 0.0, 0.146], ["Si", 0.6667, 0.1667, 0.146], ["Si", 0.8333, 0.5, 0.146], ["Si", 0.0, 0.8333, 0.146], ["Si", 0.0, 0.3333, 0.146], ["C", 1.0, 0.5, 0.158], ["C", 0.1667, 0.8333, 0.158], ["C", 0.0, 0.0, 0.158], ["C", 0.1667, 0.3333, 0.158], ["C", 0.3333, 0.6667, 0.158], ["C", 0.3333, 0.1667, 0.158], ["C", 0.5, 0.5, 0.158], ["C", 0.6667, 0.8333, 0.158], ["C", 0.5, 1.0, 0.158], ["C", 0.6667, 0.3333, 0.158], ["C", 0.8333, 0.6667, 0.158], ["C", 0.8333, 0.1667, 0.158], ["Si", 1.0, 0.5, 0.1946], ["Si", 0.1667, 0.8333, 0.1946], ["Si", 0.0, 0.0, 0.1946], ["Si", 0.1667, 0.3333, 0.1946], ["Si", 0.3333, 0.6667, 0.1946], ["Si", 0.3333, 0.1667, 0.1946], ["Si", 0.5, 0.5, 0.1946], ["Si", 0.6667, 0.8333, 0.1946], ["Si", 0.5, 1.0, 0.1946], ["Si", 0.6667, 0.3333, 0.1946], ["Si", 0.8333, 0.6667, 0.1946], ["Si", 0.8333, 0.1667, 0.1946], ["C", 0.1667, 0.6667, 0.2068], ["C", 0.3333, 0.0, 0.2068], ["C", 0.1667, 0.1667, 0.2068], ["C", 0.3333, 0.5, 0.2068], ["C", 0.5, 0.8333, 0.2068], ["C", 0.5, 0.3333, 0.2068], ["C", 0.6667, 0.6667, 0.2068], ["C", 0.8333, 0.0, 0.2068], ["C", 0.6667, 0.1667, 0.2068], ["C", 0.8333, 0.5, 0.2068], ["C", 0.0, 0.8333, 0.2068], ["C", 0.0, 0.3333, 0.2068], ["H", 0.1667, 0.6667, 0.2275], ["H", 0.3333, 0.0, 0.2275], ["H", 0.1667, 0.1667, 0.2275], ["H", 0.3333, 0.5, 0.2275], ["H", 0.5, 0.8333, 0.2275], ["H", 0.5, 0.3333, 0.2275], ["H", 0.6667, 0.6667, 0.2275], ["H", 0.8333, 0.0, 0.2275], ["H", 0.6667, 0.1667, 0.2275], ["H", 0.8333, 0.5, 0.2275], ["H", 0.0, 0.8333, 0.2275], ["H", 0.0, 0.3333, 0.2275], ["O", 0.6694, 0.3539, 0.9659], ["Sr", 0.0908, 0.5158, 0.8659], ["Sr", 0.2278, 0.2372, 0.8336], ["In", 0.9482, 0.0668, 0.7093], ["Sr", 0.3209, 0.1647, 0.7046], ["Sr", 0.0988, 0.4652, 0.59], ["O", 0.1434, 0.9767, 0.6236], ["N", 0.6719, 0.4993, 0.7981], ["In", 0.7471, 0.8479, 0.8878], ["In", 0.8578, 0.5177, 0.8198], ["Sr", 0.75, 0.9587, 0.5857], ["O", 0.0322, 0.1912, 0.6757], ["O", 0.2789, 0.4845, 0.755], ["O", 0.6394, 0.3045, 0.9045], ["N", 0.7748, 0.6722, 0.7358], ["Sr", 0.1814, 0.1136, 0.5848], ["Sr", 0.4009, 0.1725, 0.8788], ["O", 0.9701, 0.5237, 0.5601], ["N", 0.98, 0.6778, 0.8482], ["Sr", 0.5354, 0.5582, 0.76], ["Sr", 0.7225, 0.5112, 0.8761], ["N", 0.8327, 0.8314, 0.98], ["N", 0.713, 0.944, 0.705], ["In", 0.5487, 0.2677, 0.7833], ["In", 0.4483, 0.8532, 0.8833], ["In", 0.3517, 0.8552, 0.584], ["O", 0.835, 0.1901, 0.5646], ["N", 0.4044, 0.831, 0.9722], ["O", 0.5508, 0.182, 0.6833], ["O", 0.2803, 0.8131, 0.7324], ["N", 0.4568, 0.2746, 0.7465], ["N", 0.6661, 0.8247, 0.8505], ["Sr", 0.5293, 0.9173, 0.7547], ["Sr", 0.8629, 0.9181, 0.7661], ["Sr", 0.5936, 0.9565, 0.8162], ["O", 0.1811, 0.3333, 0.5645], ["Sr", 0.2153, 0.2432, 0.7667], ["N", 0.4151, 0.902, 0.6223], ["Sr", 0.4471, 0.4734, 0.5847], ["In", 0.0642, 0.8169, 0.8822], ["O", 0.3641, 0.864, 0.7932], ["O", 0.8463, 0.3491, 0.845], ["O", 0.0081, 0.1042, 0.8027], ["N", 0.8891, 0.3825, 0.7169], ["N", 0.2292, 0.7599, 0.8979], ["Sr", 0.6289, 0.2618, 0.582], ["Sr", 0.8018, 0.2801, 0.9388], ["O", 0.3267, 0.15, 0.9674], ["O", 0.8669, 0.7418, 0.6769], ["Sr", 0.172, 0.5501, 0.7202], ["O", 0.2772, 0.6469, 0.6766], ["O", 0.305, 0.5018, 0.6205], ["O", 0.3367, 0.1489, 0.8023], ["Sr", 0.3997, 0.1162, 0.6397], ["Sr", 0.5132, 0.5829, 0.8287], ["O", 0.1138, 0.8243, 0.9685], ["Sr", 0.4766, 0.3421, 0.9395], ["N", 0.9576, 0.493, 0.7821], ["O", 0.9907, 0.5015, 0.9653], ["N", 0.403, 0.2179, 0.562], ["Sr", 0.4883, 0.7318, 0.6373], ["Sr", 0.9527, 0.9488, 0.6487], ["Sr", 0.932, 0.7126, 0.5825], ["O", 0.2119, 0.459, 0.8261], ["Sr", 0.6573, 0.4118, 0.7102], ["O", 0.9959, 0.8161, 0.7866], ["O", 0.4763, 0.4035, 0.8592], ["O", 0.5374, 0.3507, 0.6174], ["Sr", 0.1504, 0.7601, 0.6434], ["Sr", 0.0773, 0.1207, 0.9391], ["Sr", 0.2351, 0.9526, 0.7658], ["O", 0.6331, 0.7678, 0.5594], ["O", 0.1419, 0.0093, 0.8577], ["O", 0.5244, 0.0041, 0.562], ["Sr", 0.0377, 0.7924, 0.7104], ["O", 0.9422, 0.5875, 0.6202], ["N", 0.6365, 0.9424, 0.9077], ["O", 0.5308, 0.5522, 0.9671], ["O", 0.7332, 0.7928, 0.6232], ["O", 0.9954, 0.3651, 0.9062], ["O", 0.2703, 0.1362, 0.9165], ["O", 0.6064, 0.7886, 0.7832], ["O", 0.1759, 0.8496, 0.563], ["Sr", 0.4134, 0.8976, 0.6913], ["O", 0.2252, 0.9453, 0.6801], ["O", 0.1695, 0.3409, 0.9644], ["N", 0.873, 0.7688, 0.9059], ["O", 0.4847, 0.0148, 0.8559], ["In", 0.8289, 0.3112, 0.7539], ["Sr", 0.1763, 0.5336, 0.936], ["Sr", 0.2683, 0.4268, 0.6629], ["Sr", 0.2291, 0.607, 0.7883], ["In", 0.8569, 0.6135, 0.7682], ["Sr", 0.6291, 0.8448, 0.9504], ["O", 0.5346, 0.5327, 0.6841], ["Sr", 0.7856, 0.2015, 0.6817], ["Sr", 0.7411, 0.1802, 0.8791], ["O", 0.3166, 0.6633, 0.5638], ["Sr", 0.7213, 0.5623, 0.6405], ["Sr", 0.9389, 0.279, 0.809], ["O", 0.9637, 0.9651, 0.5634], ["O", 0.8176, 0.1117, 0.9677], ["N", 0.0867, 0.0427, 0.7335], ["In", 0.6979, 0.7314, 0.7004], ["Sr", 0.2573, 0.9155, 0.8287], ["N", 0.671, 0.5026, 0.55], ["Sr", 0.8856, 0.6597, 0.9481], ["Sr", 0.309, 0.9514, 0.9395], ["N", 0.6854, 0.1558, 0.7805], ["Sr", 0.9183, 0.8744, 0.8282]]}, "definitions": "The barrier for holes is the channel's valence edge less the insulator's, and that for electrons is the insulator's conduction edge less the channel's. By our own rule, the glass's valence edge passes over one filled level for every 20 anions, which in oxides usually puts it 0.2 to 0.7 eV under the highest, and with nitrogen can put it further. Its conduction edge passes over up to as many empty levels that are spread over fewer than ten atoms.", "notes_on_the_results": {"why_null": "Most of this design's stacks have no gap, so charge can cross their interfaces and pin the line-up. The mean barriers are left null, as are those of each stack with no gap."}, "run_times": ["r²SCAN and HSE06 on the channel's crystal (8 atoms): 8 s on 16 vCPUs (Intel Xeon).", "melt, quench and vibrations of the glass with PET-MAD, 6 runs (106 atoms): 1,932 to 2,002 s each on 4 vCPUs (AMD EPYC).", "r²SCAN relaxation of the glass in the DFT code, 4 runs (106 atoms): 454 to 1,324 s each on 16 vCPUs (Intel Xeon).", "levels of the glass in the DFT code, once with HSE06 and twice with dielectric-dependent PBE0, 4 runs (106 atoms): 477 to 804 s each on 16 vCPUs (Intel Xeon).", "r²SCAN relaxation of the glass in the DFT code, with no result, 2 runs: 532 to 666 s each on 16 vCPUs (Intel Xeon).", "melt and quench of the insulator on the channel with PET-MAD, 10 runs (278 atoms): 475 to 4,343 s each on 16 vCPUs (AMD EPYC, Intel Xeon).", "r²SCAN relaxation of the stack in the DFT code, 10 runs (374 atoms): 410 to 1,245 s each on 16 vCPUs (Intel Xeon)."]}